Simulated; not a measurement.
{"formula": "CsTbS2", "space_group": "R-3m", "property": "surface energy and band edges", "of": {"face": "(0 0 0 1)", "termination": "half a plane of Cs, with S at 2.54 Å beneath it as cut"}, "method": {"name": "r²SCAN+rVV10 on a slab, with HSE06 for the band edges that are marked so", "program": "our DFT code", "known_error": "In our tests on ten faces, ionisation energies were on average 0.4 eV off in HSE06 and 0.8 in r²SCAN, and up to 1.1 and 1.7 too low (MgO), and seven faces' affinities 0.3 and 0.4 eV off on average, and up to 0.9 and 1.2; the surface energy is untested."}, "notes": ["The cut leaves half of one plane on each side, and a face that ends in a whole plane can have very different values.", "The cut breaks 20.9 Cs–S (3.46 Å) bonds per nm², for the two new faces together.", "The band edges leave out the 4f levels of Tb, which may really lie in the gap and set the ionisation energy or the affinity.", "The slab is bare and stoichiometric. A learned potential (PET-OMat) chose its cut and starting positions, from which r²SCAN+rVV10 relaxed it, with its middle held. A reconstruction may have been missed.", "The remaining notes are on the crystal's structure and ground state.", "Tb is calculated as trivalent, with its 4f electrons held in the core, so their moment and levels are left out. Its PAW file is pslibrary's, regenerated with an added f projector that was set by agreement with VASP.", "The gap in r²SCAN+rVV10 is usually too narrow, but the 4f levels that are left out, above all Pr's and Tb's, can really lie inside a wide gap, and make the real one narrower still."], "values": {"surface_energy_J_per_m2": 0.56, "ionisation_energy_eV": 1.97, "electron_affinity_eV": -0.42, "ionisation_energy_hse06_eV": 2.29, "electron_affinity_hse06_eV": -0.69, "tensile_surface_stress_averaged_over_directions_N_per_m": 0.2, "outer_atoms_move_out_from_slab_middle_A": {"Cs": -0.33}}, "structure": {"cell": {"a": 4.073, "c": 24.077}, "sites": [["Cs", "3a", 0, 0, 0], ["Tb", "3b", 0, 0, 0.5], ["S", "6c", 0, 0, 0.2279]], "relaxed_in": "r²SCAN+rVV10", "starting_structure": "a calculated one from the Materials Project", "slab": {"atoms": 24, "thickness_A": 24.1, "surface_cell": {"a": 4.07, "b": 7.06, "gamma": 90.0}}}, "ground_state": {"method": "r²SCAN+rVV10", "program": "our DFT code", "energy_above_hull_meV_per_atom": 0, "magnetic_order_without_4f_moments": "none"}, "notes_on_the_results": {"notes": ["The slab's lowest empty level lies 0.7 eV below the crystal's conduction band. It isn't counted as a state of the face, since it is bound by under 0.7 eV, if at all, and so probably spreads into the vacuum."]}, "run_times": {"this_property": ["The learned potential PET-OMat, first guess at the structure, which DFT may not use (4 atoms): 9 s on 4 vCPUs (Intel Xeon).", "The learned potential PET-OMat, screening and relaxations of candidate slabs, 3 runs (at most 128 atoms): from 20 s (1 face) to 2.5 min (13 faces) on 16 vCPUs, summing to 3.4 min.", "Our DFT code, r²SCAN+rVV10 relaxation in a fixed cell, 6 runs (cell with vacuum): from 11 s (24 atoms, 12 k-points, 2 steps) to 43 s (32 atoms, 4 k-points, 9 steps) on 16 vCPUs (AMD EPYC), summing to 2.2 min.", "Our DFT code, r²SCAN+rVV10 single point, 6 runs (cell with vacuum): from 10 s (24 atoms, 15 k-points) to 33 s (48 atoms, 9 k-points) on 16 vCPUs (AMD EPYC), summing to 1.8 min.", "Our DFT code, r²SCAN+rVV10 single point, 6 runs: from 10 s (4 atoms, 120 k-points) to 20 s (16 atoms, 15 k-points, cell with vacuum) on 4 vCPUs (AMD EPYC), summing to 86 s.", "Our DFT code, r²SCAN+rVV10 single point with band energies, 3 runs (cell with vacuum): from 22 s (24 atoms, 15 k-points, bands at 26 k-points) to 56 s (48 atoms, 9 k-points, bands at 20 k-points) on 16 vCPUs (AMD EPYC), summing to 1.8 min.", "Our DFT code, r²SCAN+rVV10 single point with band energies, 2 runs (4 atoms, bands at 1 k-point): 5 s (100 k-points) and 5 s (64 k-points) on 4 vCPUs (AMD EPYC).", "Our DFT code, HSE06 single point, 4 runs: from 13 s (4 atoms, 100 k-points) to 17 min (32 atoms, 4 k-points, cell with vacuum) on 16 vCPUs (AMD EPYC), summing to 22 min.", "Together these used 8.5 vCPU-hours.", "These runs were for 3 cuts of its faces together."]}}